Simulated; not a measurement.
{"formula": "PbCd2Ni2O6", "space_group": "C2/m", "property": "refractive index and optical absorption", "method": {"name": "r²SCAN+U by independent particles, moved to HSE06's gap, without excitons, local fields, phonons or spin–orbit coupling", "program": "dft", "known_error": "We have no test on magnets, and in our tests on 54 other crystals with direct gaps over 1.2 eV, it missed the refractive index measured below the gap by 3% on average."}, "notes": ["The onsets share the error of HSE06's gap. In our tests on 44 magnetic insulators of 3d metals, HSE06 missed the measured gap, mostly an edge of absorption, by 0.7 eV on average, and was usually too wide.", "The remaining notes are on the crystal's structure and ground state.", "In our tests on oxides of divalent Mn or Ni, the gap in r²SCAN with a U was mostly too narrow, by up to 1.8 eV.", "r²SCAN+U can choose the wrong magnetic order, or give one to a crystal that really has none."], "caution": "Some of these results are doubtful; see the notes after them.", "values": {"refractive_index_at_long_wavelengths": 2.23, "electronic_permittivity": 4.96, "refractive_index_at_589_nm": 2.35, "refractive_index_at_589_nm_by_polarisation": {"nearly perpendicular to the ab plane": 2.31, "along b": 2.37, "at 10° from a": 2.38}, "birefringence_at_long_wavelengths": 0.044, "birefringence_at_589_nm": 0.072, "abbe_number": null, "onset_of_direct_absorption_at_1_per_μm_eV": 2.73, "onset_above_band_gap_eV": 1.15, "onset_of_direct_absorption_at_10_per_μm_eV": 3.33, "direct_absorption_at_589_nm_per_μm": 0.15, "efficiency_of_an_ideal_solar_cell_0.5_μm_thick_by_direct_absorption_percent": 7.5}, "structure": {"cell": {"a": 5.425, "b": 9.43, "c": 5.678, "beta": 109.4}, "sites": [["Pb", "2a", 0, 0, 0], ["Cd", "4h", 0, 0.1726, 0.5], ["Ni", "4g", 0, 0.3356, 0], ["O", "4i", 0.2571, 0, 0.7839], ["O", "8j", 0.2315, 0.1786, 0.2135]], "relaxed_in": "r²SCAN+U (U = 2.4 eV on Ni)", "starting_structure": "a calculated one from the Alexandria database"}, "ground_state": {"method": "r²SCAN+U", "program": "dft", "energy_above_hull_meV_per_atom": 76, "magnetic_order": "antiferromagnetic"}, "notes_on_the_results": {"notes": ["Every transition is moved up by 0.85 eV, which makes the least direct gap 1.58 eV, as in HSE06. That is also its band gap.", "The transition across r²SCAN+U's least direct gap is weak: its Kane energy 2|p|²/m is 0.03 eV, as a mean over polarisations. That is summed over the 2 transitions within about 0.03 eV of the lowest. The first transition at that point whose mean Kane energy is 1 eV or more lies 1.38 eV higher.", "Direct absorption that is under 1 per μm, but can still matter in a thick piece, begins at the least direct gap of 1.58 eV.", "Some polarisation reaches 1 per μm at 2.69 eV, and at 2.91 eV all of them do, a spread of 0.22 eV. The first polarisation lies nearly perpendicular to the bc plane and the last nearly perpendicular to the ab plane, 87° apart.", "Up to 9 eV, the mean ε₂, smoothed by 0.1 eV, has a peak of 5.4 at 6.1 eV.", "Light of 589 nm lies above the direct gap, so the index there is the real part of a complex one, which we haven't tested and which can change fast with the wavelength. The mean index rises by 0.1249 from 656 to 486 nm, for an Abbe number of 10.8, which doesn't count, since the crystal absorbs at or near those wavelengths.", "Sunlight (AM1.5G) offers 26.2 mA/cm² above the band gap of 1.58 eV, of which a film 500 nm thick on a mirror, with no reflection at its front, absorbs 6.5. With only the radiative loss of a perfect absorber with that gap, a film's efficiency would be 7.5%. That is as uncertain as the absorption near the edge.", "The shift exceeds the gap that it corrects, so the strength of the absorption near the edge is uncertain. Where that absorption is strong, the index is uncertain too, even at long wavelengths. In a magnet one shift for all transitions is crude, and those within an ion's own shell, which colour many such crystals, are missing. If p, d or f levels of Pb form a band edge, spin–orbit coupling mixes them, which can brighten a weak or forbidden transition, though not one that parity forbids, and can shrink the spread between polarisations."]}, "run_times": {"this_property": ["HSE06 single point with band energies (22 atoms, 32 k-points, bands at 2 k-points, spin-polarised): 3.6 min on 16 vCPUs (Intel Xeon).", "r²SCAN+U single point with independent-particle optics (22 atoms, 144 k-points, 208 bands, k·p interpolation between the k-points, spin-polarised): 54 s on 16 vCPUs (AMD EPYC).", "r²SCAN+U single point with independent-particle optics (22 atoms, 144 k-points, 1 k-point for the optics, 48 empty bands, spin-polarised): 31 s on 16 vCPUs (AMD EPYC).", "Together these used 81 vCPU-minutes."]}}